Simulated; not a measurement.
{"formula": "Ti2MnFe", "space_group": "Fm-3m", "property": "plasma frequency and Fermi velocity", "method": {"name": "r²SCAN", "program": "The DFT code and BoltzTraP2 26.3.1", "known_error": "In our tests on 28 metals, its plasma frequencies missed the measured ones by 13% in the median and were mostly too high, most of all in the magnets Fe and FeSn, at 1.7 and 2.6 times the measured."}, "notes": ["BoltzTraP2 interpolated the bands from 120 irreducible k-points. The sums over the Fermi surface are at 300 K, without spin–orbit coupling. The plasma frequency is Drude's, unscreened. All electrons are taken to have one mean free path λ, which isn't calculated. Correlations that make electrons heavier are left out.", "These are the figures of the magnetic order that is given, and can change much with that order.", "The remaining notes are on the crystal's structure and ground state.", "r²SCAN puts the magnetic metals Cr, Fe and Co too low in energy beside many of their compounds, so one that has been made can seem unstable, most of all where that element is among its competing phases.", "r²SCAN can give a metal moments that are too large, or that the real one lacks, and can choose the wrong order."], "structure": {"cell": {"a": 6.085}, "sites": [["Ti", "8c", 0.25, 0.25, 0.25], ["Mn", "4a", 0, 0, 0], ["Fe", "4b", 0.5, 0.5, 0.5]], "relaxed_in": "r²SCAN", "starting_structure": "a calculated one from the Open Quantum Materials Database"}, "values": {"plasma_frequency_eV": 5.87, "rms_fermi_velocity_1e5_m_per_s": 4.31, "resistivity_times_mean_free_path_1e-16_ohm_m2": 6.61, "spin_polarisation_of_current_percent": 3}, "ground_state": {"method": "r²SCAN", "program": "dft", "energy_above_hull_meV_per_atom": 24, "magnetic_order": "ferrimagnetic"}, "notes_on_the_results": {"notes": ["The mean plasma frequency is 4.21 eV for the majority spin and 4.10 eV for the minority spin, which add in squares. In these sums the two spins have 0.27 and 0.73 states per eV and atom, with root-mean-square velocities of 5.93 and 3.53 × 10⁵ m/s. With one relaxation time, the current's spin polarisation is 3%, in favour of the majority spin."]}, "run_times": {"this_property": ["r²SCAN single point with band energies, 3 runs (4 atoms, 16×16×16 k-mesh, spin-polarised): from 15 s (bands at 56 k-points) to 22 s (bands at 320 k-points) on 4 vCPUs (AMD EPYC), summing to 54 s.", "BoltzTraP2, band interpolation and Boltzmann transport, 2 runs (4 atoms, 8 bands): 15 s (120 irreducible k-points) and 16 s (56 irreducible k-points) on 4 vCPUs (Intel Xeon).", "Together these used 5.7 vCPU-minutes."]}}